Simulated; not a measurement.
{"formula": "C30H32N2O2S2Si2", "space_group": "P-1", "property": "Bader charges", "method": {"name": "r²SCAN+rVV10, with Bader's analysis of an all-electron density by linearised augmented plane waves (LAPW), on the structure that was relaxed by PAW", "program": "dft", "known_error": "We give no figure for the error by LAPW, which is used since the crystal has a C–C bond under 1.3 Å. How the electrons of a short C–C bond, triple or double, are divided between its two carbons is sensitive to the method and the basis, so those carbons' own charges are less sure than an element's mean."}, "notes": ["Sites are numbered by element in the order of the structure's list, and are given only where an element's atoms differ by 0.05 e or more.", "A Bader charge is not an oxidation state: in a salt it's usually smaller, and in an alloy it also counts how the atoms share the space.", "Our own script averages the atoms' charges, and gives any maximum of the density on a bond between two like atoms of a non-metal or metalloid to those atoms."], "caution": "The crystal's structure or ground state is in some doubt; see the notes after the results.", "values": {"mean_charges_e": {"N": -1.22, "H": 0.02, "Si": 2.98, "C": -0.09, "O": -1.16, "S": 0.31}, "charges_of_unlike_sites_e": {"H1": 0.02, "H2": 0.02, "H3": 0.04, "H4": 0.02, "H5": 0.01, "H6": 0.06, "H7": 0.01, "H8": 0.03, "H9": 0.05, "H10": 0.03, "H11": 0.01, "H12": 0.03, "H13": 0.0, "H14": 0.02, "H15": 0.03, "H16": 0.0, "C1": -0.75, "C2": -0.39, "C3": 0.5, "C4": -0.55, "C5": 0.53, "C6": -0.11, "C7": -0.01, "C8": -0.01, "C9": -0.76, "C10": -0.02, "C11": 0.55, "C12": 0.51, "C13": -0.01, "C14": -0.76, "C15": -0.02}, "mean_basin_volumes_Å3": {"N": 15.8, "H": 7.0, "Si": 4.4, "C": 11.7, "O": 14.4, "S": 26.8}}, "structure": {"cell": {"a": 5.524, "b": 11.497, "c": 11.81, "alpha": 98.89, "beta": 98.33, "gamma": 96.85}, "sites": [["N", "2i", 0.2045, 0.4616, 0.4047], ["H", "2i", 0.0624, 0.5959, 0.9394], ["H", "2i", 0.059, 0.8817, 0.8485], ["H", "2i", 0.1262, 0.7251, 0.0497], ["H", "2i", 0.1069, 0.3929, 0.9415], ["H", "2i", 0.075, 0.9919, 0.1035], ["H", "2i", 0.0941, 0.7033, 0.7017], ["H", "2i", 0.1987, 0.0834, 0.2394], ["H", "2i", 0.1097, 0.9148, 0.5554], ["H", "2i", 0.3141, 0.3712, 0.7659], ["H", "2i", 0.3112, 0.5247, 0.1073], ["H", "2i", 0.3925, 0.0118, 0.5778], ["H", "2i", 0.4134, 0.1916, 0.918], ["H", "2i", 0.3704, 0.8857, 0.6463], ["H", "2i", 0.3986, 0.8375, 0.1909], ["H", "2i", 0.4775, 0.81, 0.831], ["H", "2i", 0.4548, 0.9413, 0.0985], ["Si", "2i", 0.1829, 0.0476, 0.7483], ["C", "2i", 0.0275, 0.0449, 0.18], ["C", "2i", 0.0261, 0.1667, 0.6979], ["C", "2i", 0.0179, 0.3439, 0.0003], ["C", "2i", 0.0551, 0.7475, 0.3343], ["C", "2i", 0.0565, 0.5296, 0.3502], ["C", "2i", 0.1512, 0.6513, 0.3731], ["C", "2i", 0.1736, 0.5292, 0.7244], ["C", "2i", 0.2256, 0.6541, 0.7436], ["C", "2i", 0.2712, 0.9565, 0.62], ["C", "2i", 0.346, 0.4674, 0.7796], ["C", "2i", 0.3919, 0.3495, 0.1303], ["C", "2i", 0.4059, 0.5247, 0.4669], ["C", "2i", 0.4381, 0.7136, 0.815], ["C", "2i", 0.4622, 0.1227, 0.8543], ["C", "2i", 0.4396, 0.4735, 0.1482], ["O", "2i", 0.1895, 0.2832, 0.0619], ["S", "2i", 0.4333, 0.6755, 0.4655]], "relaxed_in": "r²SCAN+rVV10", "starting_structure": "a measured one from the Crystallography Open Database"}, "ground_state": {"method": "r²SCAN+rVV10", "program": "dft", "energy_above_hull_meV_per_atom": 285, "magnetic_order": "none"}, "notes_on_the_results": {"notes": ["The basins leave out 3% of the cell, where the density is under 0.001 electrons per bohr³.", "The remaining notes are on the crystal's structure and ground state.", "Its volume ends 6% smaller than in the measured structure from which it began. The calculation leaves out thermal and zero-point expansion.", "In our tests on crystals of molecules, so narrow a gap in r²SCAN+rVV10 was typically 25 to 40% narrower than HSE06's, which may itself be too narrow."]}, "run_times": {"this_property": ["r²SCAN+rVV10 all-electron LAPW single point with Bader charges (70 atoms, 63 k-points): 12 min on 16 vCPUs (Intel Xeon)."]}}